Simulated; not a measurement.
{"formula": "Ce2CuSbS5", "space_group": "Ima2", "property": "Bader charges", "method": {"name": "r²SCAN, with Bader's analysis of the density", "program": "our DFT code", "known_error": "In our tests on over 100 crystals, our DFT code's and VASP's mean charges of an element differed by 0.01 e in the median, and by about 0.3 e at most, in perchlorates, where our DFT code's match a calculation with all the electrons."}, "notes": ["Sites are numbered by element in the order of the structure's list, and are given only where an element's atoms differ by 0.05 e or more.", "A Bader charge is not an oxidation state: in a salt it's usually smaller, and in an alloy it also counts how the atoms share the space.", "Our own script averages the atoms' charges, and gives any maximum of the density on a bond between two like atoms of a non-metal or metalloid to those atoms.", "The values leave out spin–orbit coupling.", "The remaining notes are on the crystal's structure and ground state.", "r²SCAN leaves the 4f electron of trivalent Ce at the Fermi level, which can make an insulator a metal. A partly filled 4f shell has several states in r²SCAN, and a calculation can end in one that is up to 0.1 eV per atom above the lowest.", "Beside the open 4f shell of trivalent Ce, Eu or Yb, the gap in r²SCAN usually opens at the 4f levels, and was 4 to 8 times too narrow in our tests on five oxides.", "r²SCAN can choose the wrong magnetic order, or give one to a crystal that really has none."], "caution": "Some of these results are doubtful; see the notes after them.", "structure": {"cell": {"a": 13.255, "b": 7.535, "c": 7.65}, "sites": [["Ce", "4a", 0, 0, 0], ["Ce", "4b", 0.25, 0.139, 0.3849], ["Cu", "4a", 0, 0, 0.5339], ["Sb", "4b", 0.25, 0.6759, 0.2178], ["S", "4b", 0.25, 0.5094, 0.498], ["S", "8c", 0.1052, 0.1828, 0.6703], ["S", "8c", 0.1015, 0.6572, 0.8304]], "relaxed_in": "r²SCAN", "starting_structure": "a measured one from the Crystallography Open Database"}, "values": {"mean_charges_e": null}, "ground_state": {"method": "r²SCAN", "program": "our DFT code", "energy_above_hull_meV_per_atom": 29, "magnetic_order": "antiferromagnetic"}, "notes_on_the_results": {"notes": ["A run for this analysis departs from the ground state's: a moment differs by 2.03 μB. So one of the two isn't converged, or they are in different states. For that reason its figures, which follow, don't count as the crystal's values.", "Bader charges, in e, as each element's mean: Ce +1.90, Cu +0.54, Sb +1.22 and S −1.11.", "Where an element's atoms differ, their charges by site are: Ce1 +1.95, Ce2 +1.85, S1 −1.09, S2 −1.17 and S3 −1.07.", "The atoms' regions have mean volumes, in Å³, of: Ce 19.8, Cu 12.6, Sb 19.9 and S 23.8.", "The remaining notes are on the crystal's structure and ground state.", "The ground state's band edges weren't searched for again with spin–orbit coupling, so its gap with that may be too wide."]}, "run_times": {"this_property": ["Our DFT code, r²SCAN single point with Bader charges (36 atoms, 64 k-points, spin-polarised): 79 min on 16 vCPUs (AMD EPYC)."]}}